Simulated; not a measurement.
{"formula": "LaAg3In2", "space_group": "C2/m", "property": "relaxed structure and formation energy", "method": {"name": "r²SCAN", "program": "dft", "known_error": "On alloys and other crystals with few anions or none in our tests, it missed measured formation enthalpies by 0.05 eV per atom and volumes by 1.5% on average. Its competing phases and elements may have used any of our builds. Put on one zero, their energies agreed within 0.13 meV per atom in nine of ten, but about one magnetic run in fifty ended in another state."}, "notes": ["A learned potential took the relaxation's first steps, and DFT finished it. No distortion of lower symmetry was looked for, except any that an order of spins or orbitals brings, so the crystal may be unstable against one.", "The hull is built from a list of measured and predicted phases of these elements, in the same method. Most of those were relaxed by a learned potential and then loosely by DFT, which in a few left the potential's cell as it was.", "In our tests the cohesive energies of 22 transition metals missed by 0.4 eV per atom on average, and a compound carries its elements' errors in proportion.", "The states at the Fermi level are averaged over about 0.1 eV.", "A label such as Ag1 counts that element's sites, in the structure's order.", "The formation energy is relative to double hcp La, fcc Ag and tetragonal In."], "values": {"formation_energy_eV_per_atom": -0.334, "energy_above_hull_meV_per_atom": 12, "cohesive_energy_eV_per_atom": 3.22, "band_gap_eV": 0.0, "states_at_fermi_level_per_eV_per_atom": 0.34, "unenhanced_sommerfeld_coefficient_mJ_per_K2_per_mol_of_atoms": 0.81, "density_g_per_cm3": 8.48, "volume_Å3_per_atom": 22.6, "magnetic_order": "none", "dimensions_of_bonding": 3, "is_polar": false, "nearest_neighbours_Å": {"Ag–Ag": 2.77, "Ag–In": 2.78, "La–Ag": 3.25}, "neighbours": {"La": "8 Ag at 3.25 to 3.81 Å and 7 In at 3.45 to 3.62 Å", "Ag1": "3 In (2 at 2.78 and 1 at 2.81 Å), 3 Ag (1 at 2.79 and 2 at 2.89 Å) and 3 La (1 at 3.25, 1 at 3.65 and 1 at 3.81 Å) [2 more Ag at 3.49 Å]", "Ag2": "3 Ag (1 at 2.77 and 2 at 3.08 Å), 4 In (1 at 2.82, 2 at 3.08 and 1 at 3.11 Å) and 3 La (2 at 3.26 and 1 at 3.32 Å)", "Ag3": "3 Ag (1 at 2.77 and 2 at 2.89 Å), 5 In at 2.83 to 3.05 Å and 2 La at 3.33 Å", "In1": "7 Ag at 2.81 to 3.08 Å, 2 In at 3.37 Å and 3 La (1 at 3.54 and 2 at 3.56 Å) [distorted cuboctahedron]", "In2": "5 Ag at 2.78 to 3.11 Å, 1 In at 3.03 Å and 4 La (2 at 3.45 and 2 at 3.62 Å)"}, "lowest_mixture_of_other_formulas": [{"formula": "La3Ag4In7", "space_group": "C2/m", "share_of_atoms": 0.583, "formation_energy_eV_per_atom": -0.469, "structure_is_from": "Alexandria"}, {"formula": "LaAg4In", "space_group": "F-43m", "share_of_atoms": 0.25, "formation_energy_eV_per_atom": -0.29, "structure_is_from": "Alexandria"}, {"formula": "Ag", "share_of_atoms": 0.167}], "energy_above_that_mixture_meV_per_atom": 12}, "structure": {"cell": {"a": 17.432, "b": 4.772, "c": 6.67, "beta": 102.16}, "sites": [["La", "4i", 0.1204, 0, 0.1491], ["Ag", "4i", 0.0688, 0, 0.6511], ["Ag", "4i", 0.3036, 0, 0.0803], ["Ag", "4i", 0.3682, 0, 0.4975], ["In", "4i", 0.2307, 0, 0.6604], ["In", "4i", 0.4853, 0, 0.2159]], "relaxed_in": "r²SCAN", "before_relaxation": {"source": "a calculated one from the Alexandria database", "space_group": "C2/m", "cell": {"a": 17.558, "b": 4.818, "c": 6.707, "beta": 102.06}, "sites": [["La", "4i", 0.1199, 0, 0.1515], ["Ag", "4i", 0.0688, 0, 0.6523], ["Ag", "4i", 0.3044, 0, 0.0796], ["Ag", "4i", 0.3682, 0, 0.5011], ["In", "4i", 0.2306, 0, 0.6612], ["In", "4i", 0.4856, 0, 0.2151]]}}, "notes_on_the_results": {"notes": ["Another structure of this formula, one built by analogy with a form of LaAg₃Al₂, in space group Cmmm, lies 8 meV per atom below the crystal. That structure has a formation energy of −0.341 eV per atom and 22.7 Å³ per atom, and is listed with 6 atoms in its primitive cell. On its own mesh of k-points, that structure's gap is zero in r²SCAN.", "No lower state came from starting with parallel or opposed spins."]}, "run_times": {"relaxation_and_ground_state": ["The learned potential PET-MAD, first guess at the structure, which DFT may not use (12 atoms): 21 s on 4 vCPUs (AMD EPYC).", "r²SCAN single point, 3 runs (12 atoms): from 28 s (36 k-points, spin-polarised) to 30 s (150 k-points, light settings) on 4 vCPUs (Intel Xeon), summing to 86 s.", "r²SCAN single point, 9 runs: from 11 s (12 atoms, 128 k-points, spin-polarised, light settings) to 69 s (24 atoms, 64 k-points, spin-polarised, light settings) on 16 vCPUs, summing to 5.1 min.", "r²SCAN relaxation (12 atoms, 160 k-points, 7 steps): 42 s on 16 vCPUs (Intel Xeon).", "r²SCAN single point with band energies (12 atoms, 196 k-points, bands at 233 k-points): 33 s on 16 vCPUs (Intel Xeon).", "Together these used 1.8 vCPU-hours."]}}